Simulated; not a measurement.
{"formula": "YCo3Ga2", "space_group": "P6/mmm", "property": "altermagnetism and spin splitting", "method": {"name": "r²SCAN", "program": "dft", "known_error": "Its classing of a given order agreed with a second analysis for all 137 antiferromagnets in our tests, so it is as sure as the calculated order and structure."}, "notes": ["The remaining notes are on the crystal's structure and ground state.", "A real form can lie above another if it is made at high pressure or temperature. DFT can also misrank two forms, as r²SCAN puts rutile above anatase, and hcp Co above bcc.", "r²SCAN puts the magnetic metals Cr, Fe and Co too low in energy beside many of their compounds, so one that has been made can seem unstable, most of all where that element is among its competing phases.", "r²SCAN can give a metal moments that are too large, or that the real one lacks, and can choose the wrong order."], "values": {"is_altermagnet": false, "largest_spin_moment_within_a_sphere_μB": 1.87}, "structure": {"cell": {"a": 8.781, "c": 3.992}, "sites": [["Y", "1a", 0, 0, 0], ["Y", "2d", "1/3", "2/3", 0.5], ["Co", "3f", 0.5, 0, 0], ["Co", "6l", 0.1856, 0.3712, 0], ["Ga", "6k", 0.3073, 0, 0.5]], "relaxed_in": "r²SCAN", "starting_structure": "a measured one from the Crystallography Open Database"}, "ground_state": {"method": "r²SCAN", "program": "dft", "energy_above_hull_meV_per_atom": 76, "magnetic_order": "antiferromagnetic"}, "notes_on_the_results": {"notes": ["In the calculated order, spins are parallel out to 3.89 Å, and opposed in all of the Co1–Co1 pairs at 3.99 Å and in all of the Co2–Co2 pairs at 3.99 Å. An element's sites are numbered as they come in the structure. The real crystal's pattern can be another.", "It isn't an altermagnet, since a translation takes one spin's atoms to the other's, which makes the two spins' bands the same at every k-point. None of the orders that were searched is one.", "The remaining notes are on the crystal's structure and ground state.", "Another structure of this formula, one built by analogy with a form of TbCo₃Ga₂, in space group P-62m, lies 21 meV per atom below the crystal."]}}